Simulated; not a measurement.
{"formula": "KMn2PdBr8", "space_group": "P-1", "property": "band gap", "method": {"name": "HSE06, without phonons or spin–orbit coupling", "program": "dft", "known_error": "In our tests on 44 magnetic insulators of 3d metals, HSE06 missed the measured gap, mostly an edge of absorption, by 0.7 eV on average, and was usually too wide."}, "notes": ["Whether the gap is direct is judged in the zone of the magnetic cell, which is twice as large as the crystal's primitive cell and folds its bands.", "The remaining notes are on the crystal's structure and ground state.", "r²SCAN+U+rVV10 can choose the wrong magnetic order, or give one to a crystal that really has none."], "caution": "The crystal's structure or ground state is in some doubt; see the notes after the results.", "structure": {"cell": {"a": 6.505, "b": 6.572, "c": 9.134, "alpha": 91.85, "beta": 92.88, "gamma": 116.66}, "sites": [["K", "1a", 0, 0, 0], ["Mn", "2i", 0.3379, 0.6714, 0.269], ["Pd", "1b", 0, 0, 0.5], ["Br", "2i", 0.0402, 0.3196, 0.674], ["Br", "2i", 0.3001, 0.9565, 0.6549], ["Br", "2i", 0.3171, 0.2957, 0.328], ["Br", "2i", 0.3296, 0.6807, 0.0019]], "relaxed_in": "r²SCAN+U+rVV10 (U = 1.7 eV on Mn)", "starting_structure": "a calculated one from the Alexandria database"}, "values": {"band_gap_eV": 1.3, "gap_type": "indirect", "least_direct_gap_eV": 1.36, "sizes_of_the_largest_moments_within_atomic_spheres_μB": {"Mn": 4.36, "Pd": 0.5, "Br": 0.11}}, "ground_state": {"method": "r²SCAN+U+rVV10", "program": "dft", "energy_above_hull_meV_per_atom": 100, "band_gap_eV": 0.6, "magnetic_order": "antiferromagnetic", "kind_of_order_is_decided_in_this_method": false}, "notes_on_the_results": {"notes": ["The remaining notes are on the crystal's structure and ground state.", "The crystal's relaxation began in space group P-3 with 12 atoms in the primitive cell, and didn't keep that symmetry.", "The magnetic order is undecided, since the states that were compared may fill their orbitals differently.", "Against the structure on which the magnetic orders were first compared, the lowest one's relaxation strains the crystal by up to 6.0% and shifts atoms by up to 0.14 Å."]}, "run_times": {"this_property": ["HSE06 single point with band energies (24 atoms, 12 k-points, bands at 8 k-points, spin-polarised): 94 s on 32 vCPUs (Intel Xeon)."]}}